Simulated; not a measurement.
{"material": "amorphous Sn₈₀Hf₁₅In₅ oxide", "nominal_atomic_percent": {"Hf": 5.04, "In": 1.68, "O": 66.39, "Sn": 26.89}, "how_its_cells_were_made": "The learned potential PET-MAD-S 1.6 cooled 6 melts of about 101 atoms (starting temperature 3300 to 3800 K) at 73 to 83 K/ps, with its pressure corrected to DFT's, to 45% of their starting temperature, and then to 300 K in a few ps. VASP, in r²SCAN+rVV10 without spin, then relaxed each glass's atoms and volume at 0 K. Springs kept the hot anions from pairing. So fast a quench leaves more disorder than a real glass has, and the composition may really crystallise or unmix.", "cell": "Number 6 of 6. One cell's values scatter about the glass's.", "atoms_in_the_cell": {"Hf": 5, "In": 2, "O": 67, "Sn": 27}, "structure": {"method": "A learned potential's quench, last relaxed in r²SCAN+rVV10 by our DFT code.", "cubic_cell_side_angstrom": 10.968, "positions_angstrom": {"Hf": [[0.29, 5.49, 1.59], [10.94, 1.5, 6.75], [8.98, 9.28, 5.88], [5.17, 2.84, 9.59], [5.31, 7.87, 0.48]], "In": [[9.86, 4.18, 4.37], [6.67, 10.85, 10.5]], "O": [[5.03, 2.03, 7.66], [4.92, 6.69, 8.38], [10.62, 1.09, 2.39], [9.67, 9.83, 1.17], [10.32, 6.14, 8.17], [6.41, 6.31, 0.78], [9.51, 5.86, 0.47], [1.4, 0.1, 3.81], [0.58, 8.87, 4.23], [8.57, 10.85, 9.62], [3.9, 4.13, 8.53], [4.63, 0.61, 5.69], [4.15, 3.89, 0.05], [3.58, 9.35, 4.75], [9.81, 7.51, 5.75], [5.09, 2.55, 2.24], [6.09, 10.68, 3.63], [10.61, 10.52, 6.17], [8.44, 2.89, 3.56], [4.93, 7.79, 2.63], [7.59, 3.7, 1.21], [4.71, 4.97, 3.18], [6.65, 9.37, 1.11], [9.09, 9.89, 3.8], [10.74, 1.09, 8.7], [4.68, 0.98, 10.58], [1.81, 8.21, 6.43], [7.35, 5.41, 3.84], [5.95, 8.9, 9.78], [6.89, 8.36, 4.81], [6.08, 2.46, 4.63], [7.06, 6.28, 6.95], [8.06, 6.74, 9.41], [2.75, 9.17, 9.03], [10.65, 5.96, 3.49], [3.55, 7.0, 10.75], [3.68, 10.86, 2.57], [1.45, 5.45, 5.8], [6.9, 1.8, 9.52], [9.99, 4.33, 6.46], [10.63, 3.68, 2.11], [10.88, 8.94, 9.7], [8.88, 4.0, 9.27], [3.65, 9.28, 0.73], [4.65, 6.4, 5.56], [1.42, 10.71, 0.0], [2.26, 6.28, 8.3], [3.02, 2.1, 4.43], [1.5, 2.95, 7.11], [1.96, 0.6, 6.71], [2.39, 6.92, 3.74], [7.22, 10.85, 6.11], [2.03, 4.12, 3.35], [6.31, 4.49, 9.41], [9.85, 1.84, 10.9], [5.07, 8.89, 7.12], [2.15, 5.09, 1.04], [1.4, 8.79, 1.84], [2.37, 2.09, 1.59], [7.61, 0.97, 1.5], [1.15, 4.28, 9.58], [0.77, 6.88, 10.95], [4.04, 3.99, 5.96], [0.0, 2.44, 4.86], [6.96, 3.82, 6.85], [8.2, 8.86, 7.6], [8.79, 1.86, 7.09]], "Sn": [[1.92, 8.56, 10.71], [3.31, 2.13, 6.48], [5.58, 9.81, 5.44], [7.66, 5.14, 10.76], [10.41, 10.8, 10.41], [6.63, 7.89, 8.2], [8.55, 5.11, 7.6], [10.92, 10.06, 2.73], [6.62, 3.7, 3.08], [5.95, 6.76, 4.05], [3.15, 8.76, 2.88], [7.7, 10.24, 2.49], [3.17, 0.39, 0.72], [3.35, 7.88, 7.72], [4.7, 1.2, 3.72], [1.69, 10.01, 5.53], [3.16, 5.24, 4.65], [2.85, 5.23, 10.02], [3.47, 3.82, 1.89], [0.6, 7.06, 4.97], [6.79, 1.82, 6.43], [9.14, 2.32, 1.71], [10.04, 7.14, 9.87], [0.89, 4.83, 7.68], [8.85, 1.94, 9.13], [1.23, 2.09, 3.32], [5.32, 5.01, 7.27]]}}, "density": {"method": "The volume that VASP's r²SCAN+rVV10 gave after the learned potential's quench.", "known_error": "It was 4% from the measured density (root mean square) in 45 oxide glasses and dense films.", "g_per_cm3": 6.79}, "thermal_conductivity": {"method": "Calculated by the harmonic theory of Allen and Feldman, in r²SCAN+rVV10 without spin, by our plane-wave PAW DFT code. That relaxed the cell's atoms again at its volume, to 0.003 eV/Å, and found its force constants by perturbation theory, at 500 eV and Γ. They were interpolated to 4×4×4 wavevectors, with the long-ranged forces of the Born charges. A mode's diffusivity sums its couplings to the others by the heat flux, and we gave that sum's delta function a Gaussian's standard deviation of 1.1 meV, which is four spacings of the lower half of the modes. The modes have Bose–Einstein statistics, and the structure is frozen at every temperature. Anharmonicity, the long free paths of sound waves, any electrons' heat and a film's interfaces are left out.", "known_error": "It usually reads low, and it failed its check on films. For about 55 bulk oxide glasses at room temperature, it gave a median 0.8 of the measured value, and 0.65 to 1.1 for eight in ten. About a quarter of those were measured as diffusivities, which we multiplied by our own heat capacities. For 19 oxide and nitride films the median was 0.8 too, but that range was 0.5 to 1.6, and it predicted the changes between one laboratory's films no better than assuming none. In–Zn and In–Ga–Zn oxides read 0.45 to 0.75, and no oxide of Hf or Zr could be checked. Other temperatures are nearly unchecked, and the cold values can be much lower still, as Si₃N₄'s was at 100 K.", "at_300_k_w_per_m_k": 0.791, "along_x_y_and_z_at_300_k_w_per_m_k": [0.815, 0.805, 0.752], "by_temperature_w_per_m_k": {"100 K": 0.417, "150 K": 0.561, "200 K": 0.664, "250 K": 0.738, "300 K": 0.791, "400 K": 0.856, "500 K": 0.893, "600 K": 0.914}}, "dielectric_response": {"method": "Perturbation theory in r²SCAN+rVV10 by our DFT code, on a shifted 2×2×2 mesh, with the ions' part from the harmonic modes at Γ. One soft mode can dominate that part in a cell.", "known_error": "These weren't themselves checked against measurements. In 356 oxide cells both constants were a median 2% above those of a method in VASP, whose static constant erred by about 25% against measured oxides. That one was 1.6 to 1.8 times too high for five of nine films with much La or Zr, and only 0.4 to 0.6 of the four highest measured constants, those of Nb₂O₅, SrTa₂O₆, LaLuO₃ and a bismuth borate.", "electronic_dielectric_constant": 4.17, "static_dielectric_constant": 14.5, "mean_born_charges_e": {"Hf": 5.03, "In": 3.42, "O": -2.13, "Sn": 4.11}}, "run_times": ["r²SCAN+rVV10 relaxation, perturbation theory with a field and Allen–Feldman sums in our DFT code (101 atoms): 668 s on 16 vCPUs (AMD EPYC)."]}